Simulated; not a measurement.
{"formula": "Ag2MgGeTe4", "space_group": "I-42m", "property": "Seebeck coefficient against doping and temperature", "of": {"carriers": "electrons"}, "method": {"name": "Boltzmann equation at a constant relaxation time, on r²SCAN's bands with spin–orbit coupling and without rVV10", "program": "The DFT code and BoltzTraP2 26.3.1", "known_error": "In our tests on 18 doped crystals with gaps under 1 eV in r²SCAN, it missed 76 measured coefficients by 24 μV/K in the median, and nine in ten by under 100."}, "notes": ["BoltzTraP2 interpolated the bands from 134 k-points that symmetry leaves distinct, and misses further points near the edges by about 1 meV.", "The undoped values hang on the gap, and the coefficient above all on the assumption that electrons and holes have the same relaxation time. At 300 K they hold only for a perfect crystal, since a real one's defects can outnumber so few carriers.", "Each mass is that of one parabolic band with as many electrons and the same conductivity or Seebeck coefficient. Those are of the electrons alone, and count the undoped crystal's own among them.", "The values without an axis are for grains of all orientations side by side.", "While one sign of carrier conducts, the coefficient depends on how the relaxation time changes with energy, and not on its length. The second set of values has scattering in proportion to the density of states, which in doped crystals missed measurements by more, nearly always falling short, and sometimes had the wrong sign.", "Doping only moves the Fermi level in the static crystal's bands, which is crude at 10²¹ per cm³. Phonon drag and polarons are left out, and whether the crystal can be so doped or so heated isn't calculated.", "The remaining notes are on the crystal's structure and ground state.", "The ground state's two gaps alone don't show whether spin–orbit coupling has inverted the bands.", "r²SCAN+rVV10 puts Cu's and Ag's filled d levels too high, so such a compound's gap is typically 0.6 to 1.1 eV too narrow, and can close.", "With spin–orbit coupling a gap in r²SCAN+rVV10 is usually too narrow, unless the bands are inverted, so it needn't be nearer the real one than the gap without."], "caution": "Some of these results are doubtful; see the notes after them.", "structure": {"cell": {"a": 6.314, "c": 12.623}, "sites": [["Ag", "4d", 0, 0.5, 0.25], ["Mg", "2a", 0, 0, 0], ["Ge", "2b", 0, 0, 0.5], ["Te", "8i", 0.2353, 0.2353, 0.3769]], "relaxed_in": "r²SCAN+rVV10", "starting_structure": "a calculated one, made by putting other elements into a structure from the Materials Project or the Crystallography Open Database and relaxing it with the learned potential PET-OMat"}, "values": {"net_doping_per_cm3": [1e+18, 1e+19, 1e+20, 1e+21], "seebeck_coefficient_microvolt_per_K": {"300 K": [-223, -146, -84, -32], "600 K": [-163, -258, -154, -64], "900 K": [-47, -131, -202, -87]}, "seebeck_coefficient_with_scattering_by_density_of_states_microvolt_per_K": {"300 K": [-112, 21, 12, 4], "600 K": [-160, -81, 26, 2], "900 K": [-106, -99, -17, 7]}, "seebeck_coefficient_by_axis_microvolt_per_K": {"a": {"300 K": [-224, -152, -91, -33], "600 K": [-184, -270, -165, -66], "900 K": [-78, -159, -214, -90]}, "c": {"300 K": [-219, -132, -63, -22], "600 K": [-108, -220, -115, -46], "900 K": [45, -40, -151, -63]}}, "conductivity_over_relaxation_time_1e18_per_ohm_m_s": {"300 K": [0.22, 1.3, 6.9, 31], "600 K": [0.33, 0.9, 5.8, 30], "900 K": [1.3, 1.4, 4.8, 28]}, "conductivity_over_relaxation_time_by_axis_1e18_per_ohm_m_s": {"a": {"300 K": [0.24, 1.4, 8.0, 41], "600 K": [0.37, 1.0, 6.9, 40], "900 K": [1.4, 1.6, 5.9, 37]}, "c": {"300 K": [0.2, 1.1, 4.8, 9.3], "600 K": [0.27, 0.68, 3.6, 9.9], "900 K": [0.94, 0.98, 2.7, 9.7]}}, "undoped_seebeck_coefficient_microvolt_per_K": {"300 K": -235, "600 K": -103, "900 K": -36}, "undoped_seebeck_coefficient_with_scattering_by_density_of_states_microvolt_per_K": {"300 K": -321, "600 K": -167, "900 K": -106}, "undoped_seebeck_coefficient_by_axis_microvolt_per_K": {"a": {"300 K": -229, "600 K": -125, "900 K": -67}, "c": {"300 K": -250, "600 K": -44, "900 K": 56}}, "undoped_conductivity_over_relaxation_time_1e18_per_ohm_m_s": {"300 K": 0.016, "600 K": 0.31, "900 K": 1.2}, "undoped_conductivity_over_relaxation_time_by_axis_1e18_per_ohm_m_s": {"a": {"300 K": 0.017, "600 K": 0.33, "900 K": 1.4}, "c": {"300 K": 0.014, "600 K": 0.25, "900 K": 0.95}}, "undoped_carriers_of_each_sign_per_cm3": {"300 K": 4.9e+16, "600 K": 2.2e+18, "900 K": 1.3e+19}, "fermi_level_above_the_conduction_band_bottom_eV": {"300 K": [0.02, 0.1, 0.21, 0.43], "600 K": [-0.04, 0.03, 0.17, 0.41], "900 K": [-0.05, -0.03, 0.12, 0.39]}, "conductivity_mass_in_electron_masses": {"300 K": [0.13, 0.22, 0.41, 0.92], "600 K": [0.3, 0.33, 0.49, 0.95], "900 K": [0.5, 0.51, 0.6, 1.0]}, "seebeck_mass_in_electron_masses": {"300 K": [0.12, 0.27, 0.64, 1.1], "600 K": [0.37, 0.43, 0.69, 1.1], "900 K": [0.64, 0.65, 0.77, 1.0]}, "highest_power_factor_over_relaxation_time_1e10_W_per_m_K2_s": {"300 K": 5.0, "600 K": 14, "900 K": 25}, "doping_at_that_power_factor_per_cm3": {"300 K": 8e+19, "600 K": 2e+20, "900 K": 4e+20}, "seebeck_coefficient_at_that_power_factor_microvolt_per_K": {"300 K": -92, "600 K": -121, "900 K": -135}, "with_a_coefficient_of_at_least_100_microvolt_per_K": {"highest_power_factor_over_relaxation_time_1e10_W_per_m_K2_s": {"300 K": 4.9}, "doping_at_that_power_factor_per_cm3": {"300 K": 6e+19}, "seebeck_coefficient_at_that_power_factor_microvolt_per_K": {"300 K": -101}}, "gap_of_these_bands_eV": 0.18}, "ground_state": {"method": "r²SCAN+rVV10", "program": "dft", "energy_above_hull_meV_per_atom": 37, "magnetic_order": "none"}, "notes_on_the_results": {"notes": ["The undoped crystal's own electrons and holes change the coefficient by 10 μV/K or more up to 10¹⁹ per cm³ at 600 K and up to 10²⁰ at 900 K, and the second set's often at heavier doping and lower temperature too. Those values hang on the gap, and on giving electrons and holes the same relaxation time. r²SCAN usually makes a gap too narrow. HSE06 gives these bands a gap of 0.60 eV.", "The bands have a gap of 0.18 eV, against a gap of 0.37 eV without spin–orbit coupling.", "Within 0.3 eV of their bottom, the conduction bands have minima at Γ (one valley) and at the zone-boundary point k = (0.5, 0.5, 0) (2 valleys, 0.12 eV higher). Here k is in the reciprocal axes of the conventional cell. Valleys with a barrier of under 15 meV between them count as one.", "The highest power factor is sought among the dopings of 10¹⁷ to 10²¹ per cm³ that give the coefficient the carriers' own sign, and leave the Fermi level within 0.5 eV of the gap. At 300 K its coefficient is under 100 μV/K in size, so the carriers' own conduction of heat would leave a poor thermoelectric."]}, "run_times": {"this_property": ["r²SCAN single point, 2 runs (8 atoms): 5 s (36 k-points) and 12 s (147 k-points) on 4 vCPUs.", "r²SCAN single point with band energies, 3 runs (8 atoms, 5×5×5 k-mesh): from 13 s (bands at 3 k-points) to 15 s (bands at 61 k-points) on 4 vCPUs, summing to 42 s.", "r²SCAN+SOC single point with band energies, 4 runs (8 atoms, 75 k-points): from 15 s (bands at 18 k-points) to 44 s (bands at 87 k-points) on 16 vCPUs (AMD EPYC), summing to 1.8 min.", "BoltzTraP2, band interpolation and Boltzmann transport (8 atoms, 8 bands, 134 irreducible k-points): 8 s on 4 vCPUs (AMD EPYC).", "BoltzTraP2, band interpolation and search for valleys (8 atoms, 8 bands, 134 irreducible k-points): 8 s on 4 vCPUs (AMD EPYC).", "Together these used 33 vCPU-minutes."]}}